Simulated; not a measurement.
{"formula": "Y2PtAgGa4", "space_group": "Amm2", "property": "orbital make-up of the electronic states", "method": {"name": "r²SCAN, with Löwdin's projections of the states", "program": "our DFT code", "known_error": "In our tests on 61 crystals, our DFT code and VASP agreed within 0.05 eV on a centre and 1 point on a share nine times in ten, but another choice of orbitals often changes a share by 10 to 60% of itself, and typically moves a centre by 0.1 eV, or by 0.3 for an early metal's d and 0.7 for a metal's p."}, "notes": ["Our DFT code projects the states on free atoms' orbitals, made orthogonal by Löwdin's method, and our own script averages over energy, so counts and shares are approximate.", "A shell's centre is the mean energy of the middle 80% of its filled states, over all its element's atoms, and its marks are the means around their 10% and 90% points. Its count includes its share of the bonds, so a formally empty shell has one too.", "Energies are from the Fermi level, and states are counted down to −12 eV, or −17 for Y 4d, Ga 4s and Ga 4p. A shell may have gaps between its marks, so its centre is a mean and needn't be a level. Weight in a distant band can pull a mark far out, and the centre too.", "Densities of states are of both spins, and are converged to about 5%, except beside narrow peaks and in dips. Those at the Fermi level are averaged over about 0.1 eV, so beside a steep edge they take in its tail.", "The rest of the states lies in shells that aren't named, such as most elements' outer s, or in no orbital, as between the atoms. Most metals' empty p shells aren't projected on, so their neighbours' counts and shares take in part of that weight.", "The d shell of Y is wide enough to take in part of the neighbours' states, so its weight in the filled states and at the Fermi level can be too high.", "These states are calculated without spin–orbit coupling, which would split Pt 5d."], "structure": {"cell": {"a": 6.576, "b": 4.443, "c": 10.212}, "sites": [["Y", "2a", 0, 0, 0], ["Y", "2b", 0.5, 0, 0.1786], ["Pt", "2a", 0, 0, 0.2896], ["Ag", "2b", 0.5, 0, 0.8871], ["Ga", "4c", 0.1942, 0, 0.7124], ["Ga", "4c", 0.2999, 0, 0.4645]], "relaxed_in": "r²SCAN", "starting_structure": "a calculated one from the Open Quantum Materials Database"}, "values": {"filled_shells": {"Y 4d": {"electrons_per_atom": 2.1, "centre_eV": -2.66, "lower_mark_eV": -7.2, "upper_mark_eV": -0.4}, "Pt 5d": {"electrons_per_atom": 8.9, "centre_eV": -3.7, "lower_mark_eV": -5.1, "upper_mark_eV": -2.1}, "Ag 4d": {"electrons_per_atom": 9.6, "centre_eV": -5.78, "lower_mark_eV": -6.6, "upper_mark_eV": -4.7}, "Ga 4s": {"electrons_per_atom": 1.1, "centre_eV": -6.95, "lower_mark_eV": -9.4, "upper_mark_eV": -2.3}, "Ga 4p": {"electrons_per_atom": 2.3, "centre_eV": -3.21, "lower_mark_eV": -7.4, "upper_mark_eV": -0.8}}, "states_at_the_fermi_level_per_eV_per_atom": 0.26, "mean_states_per_eV_per_atom_in_ranges_from_the_fermi_level": {"−1.5 to 0 eV": 0.46, "−0.3 to 0 eV": 0.27, "0 to 0.3 eV": 0.26, "0 to 1.5 eV": 0.34}, "shares_at_the_fermi_level_percent": {"Y 4d": 48, "Ga 4p": 33, "Pt 5d": 7, "Ga 4s": 4, "Ag 4d": 3, "the rest": 6}, "states_at_the_fermi_level_per_eV_per_atom_of_its_element": {"Y 4d": 0.51, "Pt 5d": 0.14, "Ag 4d": 0.056, "Ga 4s": 0.021, "Ga 4p": 0.17}}, "ground_state": {"method": "r²SCAN", "program": "our DFT code", "energy_above_hull_meV_per_atom": 39, "magnetic_order": "none"}, "notes_on_the_results": {"notes": ["Within 1.5 eV of the Fermi level the density of states, per eV and atom and averaged over about 0.1 eV, is highest (0.63) at the lower end of that range. Within 1.5 eV of the Fermi level it is lowest (0.24) at +0.10 eV."]}, "run_times": {"this_property": ["Our DFT code, r²SCAN single point with density of states (8 atoms, 486 k-points, 2,560-point k-mesh for the density of states): 44 s on 16 vCPUs (AMD EPYC)."]}}